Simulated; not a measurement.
{"material": "amorphous SiO₂/largely crystalline HfO₂ with an oxide layer of 75% Ca and 25% Ra", "family": "dipole layers between amorphous silica and largely crystalline hafnia", "design": {"dopant": "Ca", "codopant": "Ra", "share": 25}, "added_cations_1e14_per_cm2": {"Ca": 5.44, "Ra": 1.81}, "method": "Learned potentials made this structure. NEP89 quenched the two films, and PET-MAD relaxed them, and then, with every mass set to 25 u, melted the middle of the stack at 5000 K, held it at 3200 K for 4.5 ps, cooled it to 1400 K in 9 ps and then to 100 K, and relaxed it. r²SCAN at 500 eV (PAW, Γ point, dipole correction) then relaxed it for up to 12 steps, towards 0.12 eV/Å. Atoms tagged 0 stayed where the potentials put them, and those tagged 2 moved as one body. The undoped stacks' and crystalline oxides' values were calculated beforehand in the DFT code, with the same PAW files. A threshold shift is the vacuum step of a blank, which is the same stack with a layer of HfO₂, less this stack's.", "check_against_measurements": "This method missed its check: for six elements, differences between mean shifts were 0.32 V off, where 0.25 was allowed and predicting no change gives 0.44. That supports a large change's direction, and not its size. The other quantities are unchecked. No measured shift was compared for Ca. No measured shift was compared for Ra.", "limits": "There is no silicon channel, gate metal or fixed charge, and the layer was put at the interface by hand. The potentials have no explicit long-range electrostatics. PET-MAD's energies favour large dipoles more than r²SCAN's do, so it probably exaggerates differences between layers. The slab's free faces can set its gap. The melt's height is fixed by an assumed volume for each oxide, which the added thickness mostly repeats.", "note": "This is one small glass. Its step scatters from glass to glass by 0.6 to 1.2 V, depending on the layer, so only the mean of many is a prediction. A state's shares are as the DFT code divides it among the atoms, and another division would give other shares.", "zero_of_the_shifts": "The blank only adds HfO₂ to HfO₂, which should shift nothing, yet its vacuum step lies 0.26 ± 0.05 V from that of the stack with no layer, for an unknown cause. So the zero of these shifts is unsure by about that much, and those from the blank were mostly more negative than the measured ones.", "threshold_shift_of_all_cells_V": {"mean": -1.107, "standard_error": 0.083, "cells": 127, "mean_from_the_stack_with_no_layer": -0.846}, "r2SCAN": {"vacuum_step_hafnia_less_silica_eV": -0.713, "slab_gap_eV": 3.521, "highest_filled_state_shares": {"O": 0.96, "Si": 0.0, "Hf": 0.04, "Ca": 0.0, "Ra": 0.0}, "lowest_empty_state_shares": {"O": 0.5, "Si": 0.0, "Hf": 0.45, "Ca": 0.03, "Ra": 0.02}, "threshold_shift_V": -0.378, "largest_force_left_eV_per_angstrom": 0.131, "dopants": {"Ca": {"effective_coordination_number": 4.17, "oxygen_bond_angstrom": 2.307, "share_of_its_oxygens_on_Si": 0.3, "share_of_its_oxygens_on_Hf": 0.75}, "Ra": {"effective_coordination_number": 6.68, "oxygen_bond_angstrom": 2.889, "share_of_its_oxygens_on_Si": 0.19, "share_of_its_oxygens_on_Hf": 0.94}}, "Si_O_Si_bridges": 44, "oxygens_on_one_Si": 8, "O_O_bonds": 0}, "structure_from_the_learned_potentials": {"cell_angstrom": [10.5, 10.5, 29.0], "elements": "O O O Si O O Si Si O O O O O O Si O O Si Si O O O Si O O Si Si Si Si O O O Si Si O O O O O O O O O Si O Si O O O O O O Si Si Si O Si O Si O Si O O Si O Si Si O O O O O O O Hf Hf O O O Hf O O O Hf O Hf Hf O O O O Hf O Hf O O Hf O Hf O Hf O O Hf O Hf O O O O O O Hf O O O O Hf Hf Hf O O O O O Hf O Hf O O O Hf Hf Hf O O Hf O Hf O O O O O O O Ca Ra Ca O O O Ca Ca Ca O Ca O O Ra", "tags": "0101010001001100011110011111000000101000011100110011001110000000111100112121111221111222211111112111122221221222211122112221111212112112212211211111111111111111", "positions_angstrom": [[1.491, 1.993, 8.737], [2.153, 4.19, 10.168], [9.067, 2.102, 5.232], [3.175, 7.444, 11.878], [9.126, 8.83, 7.389], [0.277, 4.821, 12.061], [10.117, 4.784, 8.113], [3.852, 3.66, 6.4], [1.049, 8.034, 7.456], [3.071, 7.736, 10.276], [8.272, 7.332, 5.389], [5.706, 0.946, 7.958], [7.358, 2.043, 9.825], [0.392, 10.141, 8.794], [5.2, 6.271, 7.015], [8.322, 10.027, 5.194], [3.523, 3.583, 7.961], [0.739, 0.902, 9.706], [10.209, 8.803, 13.761], [8.551, 6.129, 11.2], [7.604, 8.487, 11.484], [2.605, 4.09, 5.488], [10.39, 8.672, 8.392], [1.674, 0.365, 10.933], [5.708, 10.326, 11.742], [8.517, 1.977, 11.065], [6.447, 9.387, 10.71], [9.46, 4.805, 11.141], [1.323, 4.971, 5.863], [8.034, 4.657, 5.585], [4.728, 7.453, 6.009], [4.507, 6.543, 8.462], [7.152, 0.854, 8.71], [3.943, 8.838, 6.305], [2.23, 3.434, 12.774], [4.949, 4.838, 6.311], [10.059, 4.692, 9.664], [9.481, 3.463, 7.409], [6.614, 1.457, 5.513], [8.233, 0.871, 7.491], [0.058, 4.29, 5.123], [7.406, 10.044, 9.563], [0.413, 10.244, 13.191], [4.132, 7.981, 9.112], [1.112, 4.947, 7.491], [1.286, 8.006, 5.843], [9.913, 1.587, 10.34], [3.94, 2.344, 10.166], [4.82, 10.1, 5.878], [6.773, 6.34, 7.276], [8.472, 3.576, 11.412], [9.831, 7.97, 9.776], [9.26, 3.594, 5.792], [5.319, 1.043, 6.368], [2.773, 2.945, 9.268], [2.552, 5.979, 12.109], [1.881, 10.211, 12.403], [9.29, 6.03, 7.474], [9.034, 8.709, 5.765], [0.013, 8.662, 5.115], [8.076, 6.075, 6.392], [2.578, 8.879, 5.455], [1.52, 6.485, 5.366], [8.101, 0.973, 5.868], [4.614, 7.381, 12.607], [1.872, 4.586, 11.702], [8.994, 7.695, 11.162], [9.956, 7.909, 12.437], [3.565, 8.89, 7.884], [4.25, 2.17, 5.972], [2.233, 8.625, 12.456], [8.269, 1.124, 12.393], [6.897, 5.415, 23.178], [5.73, 5.019, 15.242], [4.185, 5.652, 23.278], [2.255, 8.845, 19.196], [2.914, 0.47, 13.312], [3.706, 2.012, 17.455], [0.653, 8.176, 14.871], [4.301, 1.75, 23.318], [8.209, 0.301, 23.32], [7.162, 8.608, 18.634], [7.36, 3.916, 20.042], [9.139, 9.087, 19.395], [4.564, 3.398, 20.06], [6.966, 7.343, 22.492], [1.403, 3.608, 21.709], [5.263, 7.365, 23.711], [10.482, 3.533, 23.297], [9.526, 3.056, 13.827], [4.025, 9.658, 18.317], [0.901, 3.595, 14.361], [4.444, 4.758, 17.755], [9.466, 1.144, 14.31], [8.243, 1.39, 20.954], [3.314, 6.894, 15.309], [9.559, 9.123, 23.113], [9.63, 7.19, 18.777], [3.744, 5.15, 19.512], [1.386, 5.447, 17.608], [4.373, 1.581, 19.282], [8.025, 8.101, 23.885], [8.312, 6.225, 21.347], [9.175, 5.152, 22.872], [5.692, 1.999, 21.885], [8.309, 2.334, 19.127], [2.715, 2.159, 22.236], [4.895, 5.439, 21.463], [0.554, 9.68, 19.723], [2.331, 5.065, 22.715], [2.98, 0.042, 23.477], [8.484, 9.056, 21.403], [6.387, 3.921, 21.73], [6.76, 2.215, 17.96], [3.306, 9.17, 21.09], [1.924, 4.148, 19.786], [10.258, 6.812, 23.358], [4.174, 8.979, 22.947], [5.052, 6.808, 14.504], [5.386, 8.824, 19.486], [4.632, 3.7, 23.792], [5.493, 0.06, 23.438], [8.02, 3.339, 22.776], [5.884, 0.314, 19.898], [4.733, 6.967, 19.273], [0.191, 5.522, 19.144], [9.743, 3.77, 18.579], [9.386, 1.844, 22.655], [1.766, 8.289, 17.389], [0.207, 0.395, 23.265], [8.832, 0.344, 18.446], [4.414, 3.454, 16.082], [6.829, 0.159, 21.812], [1.51, 6.731, 16.02], [0.553, 1.794, 15.494], [2.878, 7.393, 23.173], [1.688, 0.263, 21.744], [1.879, 6.886, 19.991], [1.294, 6.87, 21.966], [5.799, 8.814, 21.545], [0.344, 1.895, 21.195], [0.098, 5.221, 21.261], [0.836, 8.839, 22.081], [2.667, 0.87, 19.925], [2.547, 3.644, 15.629], [5.941, 8.376, 15.155], [6.81, 9.957, 13.666], [2.923, 10.326, 15.786], [5.729, 3.804, 10.205], [0.47, 5.346, 15.024], [5.48, 8.486, 9.787], [5.061, 2.141, 14.795], [7.096, 0.207, 17.023], [6.994, 3.27, 13.944], [4.267, 1.993, 12.441], [8.903, 9.491, 14.376], [1.42, 3.005, 17.593], [5.735, 3.61, 12.23], [7.751, 1.209, 15.167], [6.957, 5.779, 18.024]]}, "structure_after_r2SCAN": {"cell_angstrom": [10.5, 10.5, 29.0], "elements": "O O O Si O O Si Si O O O O O O Si O O Si Si O O O Si O O Si Si Si Si O O O Si Si O O O O O O O O O Si O Si O O O O O O Si Si Si O Si O Si O Si O O Si O Si Si O O O O O O O Hf Hf O O O Hf O O O Hf O Hf Hf O O O O Hf O Hf O O Hf O Hf O Hf O O Hf O Hf O O O O O O Hf O O O O Hf Hf Hf O O O O O Hf O Hf O O O Hf Hf Hf O O Hf O Hf O O O O O O O Ca Ra Ca O O O Ca Ca Ca O Ca O O Ra", "tags": "0101010001001100011110011111000000101000011100110011001110000000111100112121111221111222211111112111122221221222211122112221111212112112212211211111111111111111", "positions_angstrom": [[1.491, 1.993, 8.737], [2.074, 4.165, 10.182], [9.067, 2.102, 5.232], [2.988, 7.477, 11.812], [9.126, 8.83, 7.389], [0.156, 4.7, 12.088], [10.117, 4.784, 8.113], [3.852, 3.66, 6.4], [1.049, 8.034, 7.456], [2.979, 7.702, 10.202], [8.272, 7.332, 5.389], [5.706, 0.946, 7.958], [7.295, 2.031, 9.817], [0.394, 10.138, 8.815], [5.2, 6.271, 7.015], [8.322, 10.027, 5.194], [3.523, 3.583, 7.961], [0.709, 0.932, 9.695], [10.111, 8.981, 13.726], [8.533, 6.18, 11.247], [7.54, 8.48, 11.449], [2.605, 4.09, 5.488], [10.39, 8.672, 8.392], [1.614, 0.502, 10.969], [5.716, 10.373, 11.714], [8.494, 2.015, 10.995], [6.412, 9.409, 10.689], [9.372, 4.832, 11.121], [1.323, 4.971, 5.863], [8.034, 4.657, 5.585], [4.728, 7.453, 6.009], [4.507, 6.543, 8.462], [7.152, 0.854, 8.71], [3.943, 8.838, 6.305], [2.117, 3.498, 12.86], [4.949, 4.838, 6.311], [10.039, 4.78, 9.668], [9.481, 3.463, 7.409], [6.614, 1.457, 5.513], [8.233, 0.871, 7.491], [0.058, 4.29, 5.123], [7.392, 10.024, 9.53], [0.374, 10.409, 13.224], [4.1, 7.971, 9.108], [1.112, 4.947, 7.491], [1.286, 8.006, 5.843], [9.865, 1.669, 10.216], [3.926, 2.42, 10.238], [4.82, 10.1, 5.878], [6.773, 6.34, 7.276], [8.348, 3.622, 11.264], [9.81, 7.968, 9.764], [9.26, 3.594, 5.792], [5.319, 1.043, 6.368], [2.773, 2.954, 9.282], [2.314, 6.032, 12.063], [1.826, 10.269, 12.404], [9.29, 6.03, 7.474], [9.034, 8.709, 5.765], [0.013, 8.662, 5.115], [8.076, 6.075, 6.392], [2.578, 8.879, 5.455], [1.52, 6.485, 5.366], [8.101, 0.973, 5.868], [4.41, 7.413, 12.561], [1.775, 4.568, 11.706], [8.96, 7.748, 11.149], [9.889, 8.064, 12.414], [3.565, 8.89, 7.884], [4.25, 2.17, 5.972], [2.029, 8.67, 12.301], [8.338, 1.131, 12.297], [6.1, 5.784, 23.16], [5.359, 5.185, 15.381], [3.388, 6.021, 23.26], [1.604, 8.989, 19.139], [2.956, 0.379, 13.308], [3.04, 2.416, 17.556], [0.54, 8.343, 14.827], [3.505, 2.118, 23.3], [7.412, 0.67, 23.302], [6.394, 8.893, 18.644], [6.597, 4.238, 20.04], [8.374, 9.409, 19.365], [3.794, 3.758, 20.079], [6.17, 7.712, 22.474], [0.606, 3.977, 21.691], [4.467, 7.734, 23.693], [9.686, 3.901, 23.28], [9.124, 3.259, 13.869], [3.247, 10.13, 18.367], [0.544, 3.859, 14.303], [3.844, 5.199, 17.835], [9.181, 1.314, 14.247], [7.45, 1.751, 20.946], [3.05, 7.081, 15.324], [8.763, 9.492, 23.095], [8.871, 7.485, 18.758], [2.991, 5.535, 19.54], [0.727, 5.686, 17.598], [3.494, 1.908, 19.403], [7.229, 8.47, 23.867], [7.515, 6.594, 21.329], [8.378, 5.521, 22.854], [4.896, 2.368, 21.867], [7.614, 2.741, 19.111], [1.919, 2.528, 22.218], [4.099, 5.808, 21.445], [-0.162, 9.84, 19.549], [1.534, 5.434, 22.697], [2.183, 0.41, 23.459], [7.688, 9.425, 21.385], [5.59, 4.29, 21.712], [6.293, 2.853, 17.677], [2.484, 9.637, 21.099], [1.199, 4.49, 19.787], [9.462, 7.181, 23.34], [3.378, 9.348, 22.93], [4.757, 6.92, 14.508], [4.645, 9.221, 19.457], [3.836, 4.068, 23.774], [4.696, 0.429, 23.42], [7.223, 3.708, 22.758], [5.138, 0.714, 19.844], [3.594, 7.549, 19.337], [-0.508, 5.86, 19.111], [9.055, 4.109, 18.572], [8.59, 2.213, 22.637], [1.282, 8.374, 17.34], [-0.589, 0.764, 23.247], [8.022, 0.69, 18.457], [3.947, 3.777, 16.257], [6.032, 0.528, 21.794], [1.22, 6.82, 15.976], [0.249, 2.057, 15.449], [2.082, 7.762, 23.156], [0.892, 0.632, 21.726], [1.067, 7.146, 20.002], [0.498, 7.239, 21.948], [5.003, 9.182, 21.527], [-0.479, 2.28, 21.166], [-0.701, 5.573, 21.229], [0.04, 9.208, 22.063], [1.73, 1.371, 19.922], [2.114, 4.153, 15.65], [5.744, 8.412, 15.144], [6.655, 9.891, 13.678], [2.287, 10.623, 15.835], [5.763, 3.788, 10.417], [0.02, 5.605, 14.893], [5.425, 8.495, 9.806], [4.642, 2.34, 15.096], [6.346, 0.776, 16.92], [6.646, 3.436, 14.346], [4.087, 2.138, 12.639], [8.785, 9.64, 14.32], [0.823, 3.322, 17.624], [5.666, 3.63, 12.442], [7.413, 1.279, 15.029], [6.441, 6.104, 17.98]]}, "run_times": ["melt and quench of 2 cells with the learned potential PET-MAD, 64 runs (160 atoms): 3,443 to 6,582 s each on 4 vCPUs (AMD EPYC, Intel Xeon).", "r²SCAN relaxation, 127 runs (160 atoms): 231 to 2,718 s each on 16 vCPUs (AMD EPYC, Intel Xeon).", "HSE06 single point, 4 runs (160 atoms): 812 to 946 s each on 16 vCPUs (Intel Xeon)."]}